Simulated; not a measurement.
{"formula": "CsYbGaTe3", "space_group": "Cmcm", "property": "Bader charges", "method": {"name": "r²SCAN+rVV10, with Bader's analysis of the density", "program": "our DFT code", "known_error": "In our tests on over 100 crystals, our DFT code's and VASP's mean charges of an element differed by 0.01 e in the median, and by about 0.3 e at most, in perchlorates, where our DFT code's match a calculation with all the electrons."}, "notes": ["Sites are numbered by element in the order of the structure's list, and are given only where an element's atoms differ by 0.05 e or more.", "A Bader charge is not an oxidation state: in a salt it's usually smaller, and in an alloy it also counts how the atoms share the space.", "Our own script averages the atoms' charges, and gives any maximum of the density on a bond between two like atoms of a non-metal or metalloid to those atoms.", "Electrons between the atoms, as in an electride, count as an atom's unless the density has a maximum there.", "The values leave out spin–orbit coupling.", "The remaining notes are on the crystal's structure and ground state.", "r²SCAN binds trivalent Yb too weakly, by about 0.6 eV for each Yb atom beyond its usual error, and divalent YbCl₂ by 0.4, in our tests against measurement.", "r²SCAN+rVV10 can give a metal moments that are too large, or that the real one lacks, and can choose the wrong order."], "caution": "The crystal's structure or ground state is in some doubt; see the notes after the results.", "structure": {"cell": {"a": 4.489, "b": 16.686, "c": 11.778}, "sites": [["Cs", "4c", 0, 0.2568, 0.25], ["Yb", "4a", 0, 0, 0], ["Ga", "4c", 0, 0.5401, 0.25], ["Te", "4c", 0, 0.9441, 0.25], ["Te", "8f", 0, 0.376, 0.5622]], "relaxed_in": "r²SCAN+rVV10", "starting_structure": "a calculated one from the Open Quantum Materials Database"}, "values": {"mean_charges_e": {"Cs": 0.78, "Yb": 1.52, "Ga": 0.59, "Te": -0.97}, "charges_of_unlike_sites_e": {"Te1": -0.9, "Te2": -1.0}, "mean_basin_volumes_Å3": {"Cs": 39.9, "Yb": 17.5, "Ga": 18.2, "Te": 48.3}}, "ground_state": {"method": "r²SCAN+rVV10", "program": "our DFT code", "energy_above_hull_meV_per_atom": 28, "magnetic_order": "ferromagnetic", "kind_of_order_is_decided_in_this_method": false}, "notes_on_the_results": {"notes": ["The remaining notes are on the crystal's structure and ground state.", "The magnetic order is undecided, since the lowest states are too close to rank with confidence.", "r²SCAN puts ytterbium's filled 4f states too high, which often closes a gap, and then makes its magnetic order unreliable. In that functional the crystal's electrons nearly fill whole bands, so the real one may well be a semiconductor.", "Spin–orbit coupling takes the ground state's density of states at the Fermi level from 0.70 to 1.44 per eV per atom. So large a change may come from a sharp peak, and is then unreliable.", "Its moment on Yb probably comes from its 4f states lying too high, since divalent Yb has none."]}, "run_times": {"this_property": ["Our DFT code, r²SCAN+rVV10 single point with Bader charges (12 atoms, 320 k-points, spin-polarised): 2.8 min on 16 vCPUs (Intel Xeon)."]}}